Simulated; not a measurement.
{"formula": "NbRu3", "space_group": "Pm-3m", "property": "relaxed structure and formation energy", "method": {"name": "r²SCAN", "program": "dft", "known_error": "On alloys and other crystals with few anions or none in our tests, it missed measured formation enthalpies by 0.05 eV per atom and volumes by 1.5% on average. Its competing phases and elements may have used one too. Put on one zero, their energies agreed within 0.13 meV per atom in nine of ten, but about one magnetic run in fifty ended in another state."}, "notes": ["A learned potential took the relaxation's first steps, and DFT finished it. No distortion of lower symmetry was looked for, except any that an order of spins or orbitals brings, so the crystal may be unstable against one.", "The hull is built from a list of measured and predicted phases of these elements, in the same method. Most of those were relaxed by a learned potential and then loosely by DFT, which in a few left the potential's cell as it was.", "In our tests the cohesive energies of 22 transition metals missed by 0.4 eV per atom on average, and a compound carries its elements' errors in proportion.", "The states at the Fermi level are averaged over about 0.1 eV.", "The formation energy is relative to bcc Nb and hcp Ru.", "A real form can lie above another if it is made at high pressure or temperature. DFT can also misrank two forms, as r²SCAN puts rutile above anatase, and hcp Co above bcc."], "values": {"formation_energy_eV_per_atom": -0.148, "energy_above_hull_meV_per_atom": 46, "cohesive_energy_eV_per_atom": 6.48, "band_gap_eV": 0.0, "states_at_fermi_level_per_eV_per_atom": 1.03, "unenhanced_sommerfeld_coefficient_mJ_per_K2_per_mol_of_atoms": 2.42, "density_g_per_cm3": 11.33, "volume_Å3_per_atom": 14.51, "magnetic_order": "none", "list_of_orders": [{"order": "parallel spins", "energy_meV_per_magnetic_atom": -0.4}, {"order": "no moments", "energy_meV_per_magnetic_atom": 0}], "dimensions_of_bonding": 3, "is_polar": false, "nearest_neighbours_Å": {"Nb–Ru": 2.74}, "neighbours": {"Nb": "12 Ru at 2.74 Å [cuboctahedron]", "Ru": "4 Nb at 2.74 Å and 8 Ru at 2.74 Å [cuboctahedron]"}, "shortest_distances_of_other_pairs_Å": {"Nb–Nb": 3.87}, "lowest_mixture_of_other_formulas": [{"formula": "Nb3Ru5", "space_group": "Pbam", "share_of_atoms": 0.667, "formation_energy_eV_per_atom": -0.292, "structure_is_from": "our own calculations"}, {"formula": "Ru", "share_of_atoms": 0.333}], "energy_above_that_mixture_meV_per_atom": 46}, "measured": ["Measured on NbRu3 (phase not stated): band gap 0 eV (a metal, no gap)."], "structure": {"cell": {"a": 3.872}, "sites": [["Nb", "1a", 0, 0, 0], ["Ru", "3c", 0, 0.5, 0.5]], "relaxed_in": "r²SCAN", "before_relaxation": {"source": "a calculated one from the Materials Project", "space_group": "Pm-3m", "cell": {"a": 3.885}, "sites": [["Nb", "1a", 0, 0, 0], ["Ru", "3c", 0, 0.5, 0.5]]}}, "notes_on_the_results": {"notes": ["Another structure of this formula, one from our own calculations in space group C2/m, lies 40 meV per atom below the crystal. That structure has a formation energy of −0.189 eV per atom and 14.5 Å³ per atom, and is listed with 8 atoms in its primitive cell. On its own mesh of k-points, that structure's gap is zero in r²SCAN.", "The relaxed crystal is itself among the listed phases, one from the Materials Project, and the Materials Project or the COD lists a sample in its space group.", "This is the lowest state found from seven collinear starts. The list's distances and energies, per Ru, are from rougher runs with fewer k-points, on the structure relaxed from parallel spins. With the two compared states relaxed and with the full k-points, the lowest of them loses its moments."]}, "run_times": {"relaxation_and_ground_state": ["r²SCAN single point, 13 runs: from 3 s (4 atoms, 686 k-points, light settings) to 15 s (8 atoms, 432 k-points, spin-polarised, light settings) on 4 vCPUs, summing to 92 s.", "r²SCAN single point, 2 runs (8 atoms, spin-polarised, light settings): 3 s (7×7×7 k-mesh) and 3 s (432 k-points) on one H100 GPU.", "r²SCAN single point (8 atoms, 432 k-points, spin-polarised, light settings): 9 s on 16 vCPUs (Intel Xeon).", "r²SCAN relaxation, 3 runs (4 atoms): from 6 s (686 k-points, 5 steps) to 37 s (3,456 k-points, spin-polarised, 4 steps) on 4 vCPUs, summing to 52 s.", "r²SCAN relaxation (4 atoms, 3,456 k-points, spin-polarised, 4 steps): 8 s on 16 vCPUs (Intel Xeon).", "r²SCAN relaxation, 2 runs (4 atoms, 3,456 k-points, spin-polarised, 4 steps): 3 to 4 s each on one H100 GPU.", "r²SCAN single point with band energies (4 atoms, 686 k-points, bands at 140 k-points): 6 s on 4 vCPUs (Intel Xeon 6975P-C).", "Together these used 15 vCPU-minutes and 13 s of an H100."]}}